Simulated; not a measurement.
{"formula": "Ba2MgMo4O10(SeO3)4", "space_group": "P1", "property": "band gap and magnetic moments under pressure", "method": {"name": "r²SCAN+U (U = 2.7 eV on Mo), from cells of slightly less and more volume with the shape and atoms relaxed, at 0 K", "program": "dft", "known_error": "In our tests of r²SCAN on nine mostly stiff crystals without moments, the gap's dE/d ln V was on average 1.0 eV from the measured one and its dE/dP 7 meV per GPa, though a soft crystal's error per GPa can be many times that, and those tests say nothing of a magnet's slopes."}, "notes": ["The remaining notes are on the crystal's structure and ground state.", "The gap in r²SCAN+U may be too narrow, but a U on Mo or W can also open a gap in a crystal that is really a metal.", "r²SCAN+U can choose the wrong magnetic order, or give one to a crystal that really has none.", "A U can give moments to a compound with one d electron that really has none, as it does the metal SrVO₃, and VO₂, whose ions really pair."], "caution": "Some of these results are doubtful; see the notes after them.", "structure": {"cell": {"a": 7.584, "b": 8.06, "c": 9.095, "alpha": 115.76, "beta": 91.69, "gamma": 91.23}, "sites": [["Ba", "1a", 0, 0, 0], ["Ba", "1a", 0.4867, 0.5164, 0.0462], ["Mg", "1a", 0.9116, 0.0634, 0.3701], ["Mo", "1a", 0.4595, 0.1164, 0.2662], ["Mo", "1a", 0.4675, 0.8885, 0.8271], ["Mo", "1a", 0.9633, 0.4264, 0.8384], ["Mo", "1a", 0.9726, 0.6508, 0.2564], ["Se", "1a", 0.1254, 0.4026, 0.4725], ["Se", "1a", 0.1357, 0.0264, 0.6439], ["Se", "1a", 0.6091, 0.1462, 0.6259], ["Se", "1a", 0.6147, 0.5708, 0.4628], ["O", "1a", 0, 0.8939, 0.4749], ["O", "1a", 0.157, 0.1884, 0.3122], ["O", "1a", 0.1862, 0.4091, 0.8707], ["O", "1a", 0.187, 0.5922, 0.2245], ["O", "1a", 0.1917, 0.8844, 0.7296], ["O", "1a", 0.3845, 0.8947, 0.2123], ["O", "1a", 0.405, 0.0758, 0.0247], ["O", "1a", 0.4056, 0.6986, 0.8556], ["O", "1a", 0.4563, 0.2043, 0.5155], ["O", "1a", 0.4809, 0.1268, 0.7666], ["O", "1a", 0.4625, 0.4122, 0.3271], ["O", "1a", 0.4806, 0.7496, 0.5688], ["O", "1a", 0.6983, 0.3601, 0.7485], ["O", "1a", 0.6932, 0.8973, 0.8502], ["O", "1a", 0.6995, 0.6499, 0.3311], ["O", "1a", 0.7005, 0.1255, 0.2718], ["O", "1a", 0.8771, 0.4536, 0.0358], ["O", "1a", 0.9175, 0.822, 0.1805], ["O", "1a", 0.9548, 0.6368, 0.8349], ["O", "1a", 0.9649, 0.4761, 0.3882], ["O", "1a", 0.9619, 0.1289, 0.7637], ["O", "1a", 0.9925, 0.3019, 0.5702]], "relaxed_in": "r²SCAN+U (U = 2.7 eV on Mo)", "starting_structure": "a calculated one from the Materials Project"}, "values": {"gap_slope_with_pressure_meV_per_GPa": 8.8, "gap_slope_with_log_volume_eV": -0.38, "least_direct_gap_slope_with_log_volume_eV": -0.27, "log_moment_slope_with_log_volume": 0.05, "hydrostatic_bulk_modulus_GPa": 42.8}, "ground_state": {"method": "r²SCAN+U", "program": "dft", "energy_above_hull_meV_per_atom": 77, "band_gap_eV": 1.91, "magnetic_order": "ferromagnetic", "kind_of_order_is_decided_in_this_method": false}, "notes_on_the_results": {"notes": ["With 2% less and more volume (steps of 0.02 in ln V), and the shape and atoms relaxed, in the same magnetic order, the pressure changes by +0.88 and −0.84 GPa, which is a bulk modulus of 42.8 GPa. Each 1% of volume changes a by 0.37%, b by 0.58% and c by 0.09%, and the angles too.", "The r²SCAN+U gap changes by +10 meV when squeezed and by −5 meV when stretched, so dE/d ln V is −0.38 eV and dE/dP is 8.8 meV per GPa. The two sides differ, so that slope is rough.", "The least direct gap changes by +7 meV when squeezed and by −4 meV when stretched, so its dE/d ln V is −0.27 eV and its dE/dP is 6.3 meV per GPa.", "The integral of the spin density's size, which is 0.07 μB per atom, changes by −0.11% when squeezed and by +0.11% when stretched, so d ln m/d ln V is 0.05. The net moment doesn't change.", "A slope of under 1 eV in the volume is within the method's error, so even its sign is unsure.", "The remaining notes are on the crystal's structure and ground state.", "Another structure of this formula, one from the Materials Project in space group P1 too but with its atoms arranged differently, lies 8 meV per atom below the crystal.", "The magnetic order is undecided, since the lowest states are too close to rank with confidence."]}, "run_times": {"this_property": ["r²SCAN+U relaxation in a fixed cell, 9 runs (33 atoms, 96 k-points, spin-polarised): from 5.6 min (9 steps) to 19 min (11 steps) on 16 vCPUs, summing to 2.2 h.", "r²SCAN+U single point with band energies, 3 runs (33 atoms, 96 k-points, spin-polarised): from 93 s (bands at 63 k-points) to 4.3 min (bands at 54 k-points) on 16 vCPUs, summing to 9.9 min.", "Together these used 37 vCPU-hours."]}}